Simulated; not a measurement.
{"formula": "UB2", "space_group": "P6/mmm", "property": "relaxed structure and ground state", "method": {"name": "r²SCAN", "program": "VASP 6.6.1", "in_general": "The crystal is relaxed with density functional theory in VASP, a plane-wave PAW code, using r²SCAN, a meta-GGA functional, with spin. DFT starts from a learned potential's guess (PET-MAD or PET-OMat) where that lies near the starting structure, and from the starting structure too where the guess goes far. A few collinear magnetic orders are tried wherever a moment survives, and the relaxation keeps the starting symmetry unless such an order lowers it. All this is at 0 K, for perfectly ordered crystals, without zero-point energy, spin–orbit coupling, a Hubbard U or long-range dispersion forces. VASP gives the energies, forces and stresses, and our own optimiser moves the atoms and the cell, with the stress corrected for the finite cutoff.", "caveats": ["The moments on uranium are the spins alone, without the orbital moment, which opposes the spin and is usually as large or larger. The real moments on uranium, and their order, may be quite different, and in many such metals they vanish.", "Spin–orbit coupling, which is left out, splits the 5f bands of uranium, and DFT can miss strong correlation in them, so the real states at the Fermi level may be quite different.", "In our tests, r²SCAN's volumes for metals with moments on uranium ran from 4% too small to 7% too large."]}, "notes": ["A partly filled 5f shell has several states in r²SCAN, and a calculation can end in one that is up to 0.1 eV per atom above the lowest, with another gap and another ranking of the magnetic orders. In our tests, r²SCAN's volumes for metals with moments on uranium ran from 4% too small to 7% too large.", "The moments on uranium are the spins alone, without the orbital moment, which opposes the spin and is usually as large or larger. The real moments on uranium, and their order, may be quite different, and in many such metals they vanish.", "Uranium has no stable isotope, so this crystal is radioactive."], "caution": "Some of these results are doubtful; see the notes after them.", "structure": {"cell": {"a": 3.087, "c": 4.05}, "sites": [["U", "1a", 0, 0, 0], ["B", "2d", "1/3", "2/3", 0.5]], "relaxed_in": "r²SCAN", "starting_structure": "a measured one from the Crystallography Open Database", "before_relaxation": {"space_group": "P6/mmm", "cell": {"a": 3.13, "c": 3.989}, "sites": [["U", "1a", 0, 0, 0], ["B", "2d", "1/3", "2/3", 0.5]]}}, "values": {"volume_Å3_per_atom": 11.15, "density_g_per_cm3": 12.89, "formation_energy_eV_per_atom": -0.62, "cohesive_energy_eV_per_atom": 6.57, "band_gap_eV": 0.0, "magnetic_order": "ferromagnetic", "net_spin_moment_μB_per_formula_unit": 1.24, "largest_atomic_spin_moment_μB": 1.05}, "measured": ["Measured at an unlisted temperature: a = 3.130 Å and c = 3.989 Å (Toth et al., Monatshefte für Chemie - Chemical Monthly, 1961; COD 1510847). The relaxed volume is 1.2% smaller."], "notes_on_the_results": {"notes": ["Relaxed UB₂: space group P6/mmm, 3 atoms in the primitive cell, 11.15 Å³ per atom, 12.89 g/cm³", "Neighbours: U has 12 B at 2.70 Å and 6 U at 3.09 Å. B has 3 B at 1.78 Å and 6 U at 2.70 Å.", "Formation energy: −0.620 eV per atom, from α-U (space group Cmcm) and α-rhombohedral B (space group R-3m).", "Cohesive energy: 6.57 eV per atom, from free atoms. The elements' own are U 5.54, B 6.16. These all leave out spin–orbit coupling, which usually lowers a free atom's energy more than a bound one's, and so would probably lower the crystal's cohesive energy. U's measured enthalpy of sublimation is 5.5 eV (the OECD NEA's Chemical Thermodynamics). The method's error in an element's own can carry over to a compound's.", "Magnetism: undecided, since the lowest states are too close to rank with confidence. One has opposed spins and no net moment, and the results here are for another, which is ferromagnetic, with a net moment of 1.24 μB per formula unit (μ₀M = 0.431 T). The moments within atomic spheres, whose radii are about 0.4 of each atom's shortest bond and so grow with it, are U 1.05 μB.", "This is the lowest state found from nine collinear starts. On the structure relaxed from parallel spins, rougher runs with fewer k-points give the states these energies in meV per U, by the share of U–U pairs that are opposed: parallel, 0; none at 3.09 Å, all at 4.05 Å and none at 5.34 Å, +4.3; 1/3 at 3.09 Å, none at 4.05 Å and 2/3 at 5.34 Å (0.8 μB on U), +26; 1/3 at 3.09 Å, all at 4.05 Å and 2/3 at 5.34 Å (0.7 μB on U), +28. With each relaxed and with the full k-points, the best other state lies 3.1 meV per U higher. The list leaves out further states, from +38 up.", "Band gap (r²SCAN): none, so it is a metal. The density of states at the Fermi level, averaged over about 0.1 eV, is 0.62 per eV per atom. Its spin polarisation is 22%, in favour of the majority spin. Spin–orbit coupling, which is left out, splits the 5f bands of uranium, and DFT can miss strong correlation in them, so the real states at the Fermi level may be quite different."]}, "run_times": {"this_calculation": ["VASP, r²SCAN single point, 15 runs: from 25 s (3 atoms, 180 k-points, spin-polarised, light settings) to 8.6 min (12 atoms, 288 k-points, spin-polarised, light settings) on 4 vCPUs (AMD EPYC), summing to 60 min.", "VASP, r²SCAN single point (12 atoms, 336 k-points, spin-polarised): 7.2 min on 16 vCPUs (AMD EPYC).", "The learned potential PET-OMat, finite-difference Hessian to precondition DFT's relaxation, 6 runs: from 9 s (3 atoms) to 13 s (6 atoms) on 4 vCPUs (AMD EPYC), summing to 67 s.", "VASP, r²SCAN relaxation (3 atoms, 800 k-points, spin-polarised, 3 steps): 10 min on 4 vCPUs (AMD EPYC).", "VASP, r²SCAN relaxation, 7 runs (spin-polarised): from 91 s (3 atoms, 3,757 k-points, 2 steps) to 13 min (12 atoms, 336 k-points, 2 steps) on 16 vCPUs, summing to 30 min.", "VASP, r²SCAN single point with band energies, 2 runs (3 atoms, 4,046 k-points, bands at 255 k-points, spin-polarised): 57 to 93 s each on 16 vCPUs (Intel Xeon).", "Together these used 15 vCPU-hours."]}}